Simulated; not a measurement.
{"formula": "Na3GaCr2O6", "space_group": "C2/m", "property": "magnetic ordering temperature, exchange couplings and magnons", "method": {"name": "r²SCAN+U (U = 1 eV on Cr) fit to collinear orders' energies, with a classical Monte Carlo", "program": "The DFT code and UppASD 6.0.2", "known_error": "On oxides and fluorides with a U it was mostly too low, and came within a quarter of the measured ordering temperature for 7 of 9 in our first test but only 1 of 11 in a second, where it gave 0.1 to 2 times the measured one, and it was far too high for a ferromagnetic iodide."}, "notes": ["The couplings are from the energies of collinear orders, with the relaxed crystal held. 16 runs were made, in cells of up to 24 atoms. The k-meshes have 45 to 84 points.", "The Curie–Weiss temperature is much rougher than an ordering temperature, and can have the wrong sign where couplings compete.", "A coupling's neighbours are the number of such pairs that an atom of its first site has, on average.", "With the same couplings, quantum spins S would have mean-field and Curie–Weiss temperatures (S + 1)/S times as large as these classical ones.", "With a U the couplings and magnons may still be too strong. Classical spins order too low, which can hide that in the temperature.", "The remaining notes are on the crystal's structure and ground state.", "In our tests on oxides, the gap in r²SCAN with a U missed measured ones by 0.5 eV on average, and was about as often too wide as too narrow.", "r²SCAN+U can choose the wrong magnetic order, or give one to a crystal that really has none."], "caution": "Some of these results are doubtful; see the notes after them.", "values": {"neel_temperature_K": 10, "mean_field_temperature_K": 34, "curie_weiss_temperature_K": -56, "model_keeps_the_order": true, "magnon_bandwidth_meV": 5.1, "fastest_magnon_speed_km_per_s": 2.4, "mean_spins_with_what_they_induce_μB": {"Cr": 3.0}, "chief_couplings": [{"pair": "Cr–Cr", "distance_Å": 2.98, "neighbours": 1, "spins": "opposed", "J_meV": -3.32}, {"pair": "Cr–Cr", "distance_Å": 2.98, "neighbours": 2, "spins": "opposed", "J_meV": -3.31}, {"pair": "Cr–Cr", "distance_Å": 5.16, "neighbours": 2, "spins": "parallel", "J_meV": -0.48}, {"pair": "Cr–Cr", "distance_Å": 5.16, "neighbours": 4, "spins": "parallel", "J_meV": -0.47}, {"pair": "Cr–Cr", "distance_Å": 5.96, "neighbours": 2, "spins": "opposed", "J_meV": -0.81}]}, "structure": {"cell": {"a": 5.161, "b": 8.939, "c": 5.573, "beta": 107.98}, "sites": [["Na", "2a", 0, 0, 0], ["Na", "4g", 0, 0.3331, 0], ["Ga", "2d", 0, 0.5, 0.5], ["Cr", "4h", 0, 0.1667, 0.5], ["O", "4i", 0.234, 0, 0.6987], ["O", "8j", 0.2323, 0.3339, 0.6987]], "relaxed_in": "r²SCAN+U (U = 1 eV on Cr)", "starting_structure": "a calculated one from the Alexandria database"}, "ground_state": {"method": "r²SCAN+U", "program": "dft", "energy_above_hull_meV_per_atom": 7, "magnetic_order": "antiferromagnetic"}, "notes_on_the_results": {"notes": ["They are fitted to E = −Σ J e·e over pairs of unit vectors, so a positive J favours parallel spins. There are 7 couplings, out to 6.0 Å, which take in those of longer bonds. Of the couplings, 2 are too small to tell from none, and taken as none. The fit has no separate term for one bond within that reach, at 5.96 Å, so its coupling is either missing or taken in by others. The fit misses the energies by 0.05 meV per spin, where those energies span 12 meV per spin.", "All of one atom's couplings add up to: Cr +8.72 meV. In such a sum each counts as positive where it favours this order. In the model, parallel spins lie 12 meV per spin above this order, with the structure held.", "In the model this order is stable against every small turn, so no spiral, canting or other order lies lower.", "In one direction its order has next to no stiffness, since its layers or chains are hardly coupled or since couplings cancel, and a lone layer or chain of such spins never quite orders. So the Monte Carlo's figure is only an estimate: the temperature at which the order spreads across the finite sample that was simulated, or across one of its layers. Whether and where the real crystal orders would depend on its anisotropy and on quantum fluctuations, which are left out.", "The magnons are from linear spin-wave theory without anisotropy. The long waves' speed in the slowest direction couldn't be settled."]}, "run_times": {"this_property": ["r²SCAN+U single point, 2 runs (12 atoms, 84 k-points, spin-polarised): 20 to 28 s each on 4 vCPUs (Intel Xeon).", "r²SCAN+U single point, 14 runs (24 atoms, spin-polarised): from 8 s (48 k-points) to 22 s (45 k-points) on 16 vCPUs (Intel Xeon), summing to 3.0 min.", "UppASD, classical Heisenberg Monte Carlo temperature scan with the model's ground state and spin waves (2 spins and 11 couplings per cell, supercells of some thousands of spins): 22 s on 16 vCPUs (Intel Xeon).", "Together these used 58 vCPU-minutes."]}}